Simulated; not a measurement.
{"formula": "SrAu4In5", "space_group": "C2/m", "property": "electric field gradients and quadrupole couplings", "method": {"name": "r²SCAN", "program": "dft", "known_error": "These runs use's own PAW data, which differ from the ground state's."}, "notes": ["The gradients are for atoms at rest. Vzz is the tensor's principal value of largest size. A coupling is the size of eQVzz/h, for the isotope's tabulated quadrupole moment Q (Stone, IAEA, INDC(NDS)-0833, 2021). A site's number counts its element's sites in the structure's order.", "Spin–orbit coupling is left out, which can move the gradients at and beside Au and In. In our tests it moved some heavy elements' by next to nothing, and Bi's in Bi₂Se₃ by over half."], "caution": "Some of these results are doubtful; see the notes after them.", "values": {"sites": {"Sr": {"Vzz_1e21_V_per_m2": -1.6, "asymmetry": 0.34, "isotope": "87Sr", "quadrupole_coupling_size_MHz": 11.8, "highest_NQR_line_MHz": 1.95}, "Au1": {"Vzz_1e21_V_per_m2": 22.1, "asymmetry": 0.23, "Vzz_axis": "at 68° to its shortest bond (to In)", "isotope": "197Au", "quadrupole_coupling_size_MHz": 292, "highest_NQR_line_MHz": 147}, "Au2": {"Vzz_1e21_V_per_m2": -17.7, "asymmetry": 0.26, "Vzz_axis": "towards a neighbouring In", "isotope": "197Au", "quadrupole_coupling_size_MHz": 235, "highest_NQR_line_MHz": 119}, "In1": {"Vzz_1e21_V_per_m2": 26.7, "asymmetry": 0.37, "isotope": "115In", "quadrupole_coupling_size_MHz": 498, "highest_NQR_line_MHz": 82.1}, "In2": {"Vzz_1e21_V_per_m2": 5.34, "asymmetry": 0.76, "isotope": "115In", "quadrupole_coupling_size_MHz": 99.7, "highest_NQR_line_MHz": 15.8}, "In3": {"Vzz_1e21_V_per_m2": -5.43, "asymmetry": 0.17, "isotope": "115In", "quadrupole_coupling_size_MHz": 101, "highest_NQR_line_MHz": 16.8}}}, "structure": {"cell": {"a": 14.601, "b": 4.631, "c": 8.031, "beta": 112.36}, "sites": [["Sr", "2a", 0, 0, 0], ["Au", "4i", 0.2344, 0, 0.2453], ["Au", "4i", 0.4718, 0, 0.2953], ["In", "2c", 0, 0, 0.5], ["In", "4i", 0.3128, 0, 0.979], ["In", "4i", 0.3267, 0, 0.6125]], "relaxed_in": "r²SCAN", "starting_structure": "a calculated one from the Alexandria database"}, "ground_state": {"method": "r²SCAN", "program": "dft", "energy_above_hull_meV_per_atom": 88, "magnetic_order": "none"}, "notes_on_the_results": {"notes": ["By Löwdin's projections in the DFT code, Au1's d orbitals hold 9.65 electrons, and dxy + dx²−y² − (dxz + dyz)/2 − dz² is −0.07, with z along the axis of Vzz; Au2's d orbitals hold 9.67 electrons, and dxy + dx²−y² − (dxz + dyz)/2 − dz² is +0.02, with z along the axis of Vzz. These counts move charge from anions to cations, so they compare only between sites with like neighbours, and to about 0.03 electron. A positive imbalance makes Vzz more positive, but uneven p orbitals, which aren't counted, often outweigh it.", "The gradient at Au1 and Au2 is less sure than the known error says. Those of linear gold(I) were 11 to 38% too small, and those of square-planar gold(III) up to 1.9 mm/s off, most of all where the measured one is near zero.", "At Sr, In1, In2 and In3, a coarser mesh of k-points may change the gradient by up to a quarter, or by 0.04 × 10²¹ V/m² where it is small."]}, "run_times": {"this_property": ["r²SCAN single point with electric field gradients (10 atoms, 1,600 k-points): 79 s on 16 vCPUs (Intel Xeon).", "r²SCAN single point with electric field gradients on a coarser k-mesh as a check (10 atoms, 784 k-points): 2.2 min on 4 vCPUs (Intel Xeon).", "r²SCAN single point (10 atoms, 432 k-points): 11 s on 16 vCPUs (AMD EPYC).", "Together these used 33 vCPU-minutes."]}}